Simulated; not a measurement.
{"formula": "YRu2P2", "space_group": "I4/mmm", "property": "surface energy and work function", "of": {"face": "(0 0 1)", "termination": "half a plane of Y, with P at 1.21 Å beneath it as cut"}, "method": {"name": "r²SCAN on a slab", "program": "dft", "known_error": "In our r²SCAN tests, work functions were 0.2 eV too low on average and up to 0.7 (37 faces of 16 crystals), and five elements' mean surface energies within 21% of measurement; compounds' are untested."}, "notes": ["The surface stress is rough: in our test on one face of a metal, it went from 0.8 to 1.9 N/m with the mesh and the thickness.", "The cut leaves half of one plane on each side, and a face that ends in a whole plane can have very different values.", "The cut breaks 24.6 Y–P (3.10 Å), 24.6 Y–Ru (3.13 Å) and 6.2 P–P (2.41 Å) bonds per nm², for the two new faces together.", "The slab is bare and stoichiometric. A learned potential (PET-OMat) chose its cut and starting positions, from which r²SCAN relaxed it. A reconstruction may have been missed, and no other thickness was tried."], "values": {"surface_energy_J_per_m2": 1.26, "work_function_eV": 2.57, "tensile_surface_stress_averaged_over_directions_N_per_m": 1.3, "outer_atoms_move_out_from_slab_middle_A": {"Y": -0.29}}, "structure": {"cell": {"a": 4.032, "c": 9.569}, "sites": [["Y", "2a", 0, 0, 0], ["Ru", "4d", 0, 0.5, 0.25], ["P", "4e", 0, 0, 0.3739]], "relaxed_in": "r²SCAN", "starting_structure": "a calculated one from the Materials Project", "slab": {"atoms": 30, "thickness_A": 14.4, "surface_cell": {"a": 4.03, "b": 8.06, "gamma": 90.0}}}, "ground_state": {"method": "r²SCAN", "program": "dft", "energy_above_hull_meV_per_atom": 0, "magnetic_order": "none"}, "notes_on_the_results": {"notes": ["Another cut of this face gives 1.23 J/m², as the mean of its two sides."]}, "run_times": {"this_property": ["The learned potential PET-OMat, first guess at the structure, which DFT may not use (5 atoms): 8 s on 4 vCPUs (AMD EPYC).", "The learned potential PET-OMat, screening and relaxations of candidate slabs, 3 runs (at most 112 atoms): from 33 s (1 face) to 2.0 min (13 faces) on 16 vCPUs (AMD EPYC), summing to 3.3 min.", "r²SCAN relaxation in a fixed cell, 4 runs (cell with vacuum): from 14 s (15 atoms, 81 k-points, 5 steps) to 37 s (30 atoms, 45 k-points, 5 steps) on 16 vCPUs (AMD EPYC), summing to 1.9 min.", "r²SCAN single point, 4 runs: from 12 s (5 atoms, 14×14×14 k-mesh) to 50 s (5 atoms, 2,548 k-points) on 4 vCPUs (AMD EPYC), summing to 2.4 min.", "r²SCAN single point, 4 runs: from 19 s (10 atoms, 1,372 k-points) to 52 s (30 atoms, 98 k-points, cell with vacuum) on 16 vCPUs (AMD EPYC), summing to 2.2 min.", "Together these used 2.1 vCPU-hours.", "These runs were for 4 cuts of its faces together."]}}